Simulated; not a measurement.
{"formula": "Ba3Mg3Zn8", "space_group": "Immm", "property": "relaxed structure and formation energy", "method": {"name": "r²SCAN", "program": "dft", "known_error": "On alloys and other crystals with few anions or none in our tests, it missed measured formation enthalpies by 0.05 eV per atom and volumes by 1.5% on average. Its competing phases and elements may have used any of our builds. Put on one zero, their energies agreed within 0.13 meV per atom in nine of ten, but about one magnetic run in fifty ended in another state."}, "notes": ["DFT took every step of the relaxation. No distortion of lower symmetry was looked for, except any that an order of spins or orbitals brings, so the crystal may be unstable against one.", "The hull is built from a list of measured and predicted phases of these elements, in the same method. Most of those were relaxed by a learned potential and then loosely by DFT, which in a few left the potential's cell as it was.", "The states at the Fermi level are averaged over about 0.1 eV.", "A label such as Ba1 counts that element's sites, in the structure's order.", "The formation energy is relative to bcc Ba, hcp Mg and hcp Zn.", "Our list of phases has no other structure of this formula, so none was compared."], "caution": "Some of these results are doubtful; see the notes after them.", "structure": {"cell": {"a": 4.803, "b": 9.537, "c": 14.539}, "sites": [["Ba", "2a", 0, 0, 0], ["Ba", "4i", 0, 0, 0.2965], ["Mg", "2d", 0.5, 0, 0.5], ["Mg", "4h", 0, 0.1975, 0.5], ["Zn", "8l", 0, 0.2776, 0.1421], ["Zn", "8l", 0, 0.3558, 0.3331]], "relaxed_in": "r²SCAN", "before_relaxation": {"source": "a calculated one from the Alexandria database", "space_group": "Immm", "cell": {"a": 4.864, "b": 9.643, "c": 14.59}, "sites": [["Ba", "2a", 0, 0, 0], ["Ba", "4i", 0, 0, 0.296], ["Mg", "2d", 0.5, 0, 0.5], ["Mg", "4h", 0, 0.1989, 0.5], ["Zn", "8l", 0, 0.2795, 0.1417], ["Zn", "8l", 0, 0.3556, 0.3342]]}}, "values": {"formation_energy_eV_per_atom": -0.155, "energy_above_hull_meV_per_atom": 53, "cohesive_energy_eV_per_atom": 1.8, "band_gap_eV": 0.0, "states_at_fermi_level_per_eV_per_atom": 0.47, "unenhanced_sommerfeld_coefficient_mJ_per_K2_per_mol_of_atoms": 1.1, "density_g_per_cm3": 5.03, "volume_Å3_per_atom": 23.78, "magnetic_order": "none", "dimensions_of_bonding": 3, "is_polar": false, "nearest_neighbours_Å": {"Zn–Zn": 2.74, "Mg–Zn": 2.86, "Ba–Zn": 3.33}, "neighbours": {"Ba1": "12 Zn (4 at 3.36 and 8 at 3.68 Å) and 4 Mg at 3.75 Å", "Ba2": "12 Zn at 3.33 to 3.47 Å and 4 Mg (2 at 3.51 and 2 at 3.81 Å)", "Mg1": "4 Zn at 2.96 Å, 4 Mg at 3.05 Å and 4 Ba at 3.81 Å [cuboctahedron]", "Mg2": "6 Zn (2 at 2.86 and 4 at 3.18 Å), 2 Mg at 3.05 Å and 4 Ba (2 at 3.51 and 2 at 3.75 Å)", "Zn1": "3 Zn (2 at 2.74 and 1 at 2.88 Å), 3 Mg (1 at 2.96 and 2 at 3.18 Å) and 4 Ba (2 at 3.33, 1 at 3.36 and 1 at 3.47 Å)", "Zn2": "4 Zn (2 at 2.74, 1 at 2.75 and 1 at 2.88 Å), 1 Mg at 2.86 Å and 5 Ba (2 at 3.35, 1 at 3.43 and 2 at 3.68 Å)"}, "lowest_mixture_of_other_formulas": [{"formula": "BaZn5", "space_group": "Cmcm", "share_of_atoms": 0.681, "formation_energy_eV_per_atom": -0.26, "structure_is_from": "the Materials Project"}, {"formula": "BaMg2", "space_group": "P6_3/mmc", "share_of_atoms": 0.297, "formation_energy_eV_per_atom": -0.097, "structure_is_from": "the Materials Project"}, {"formula": "BaMg9Zn2", "space_group": "I4_1/amd", "share_of_atoms": 0.022, "formation_energy_eV_per_atom": -0.113, "structure_is_from": "Alexandria"}], "energy_above_that_mixture_meV_per_atom": 53, "lower_form_from_a_second_start": {"space_group": "Immm", "cell": {"a": 4.441, "b": 11.291, "c": 13.76}, "sites": [["Ba", "2a", 0, 0, 0], ["Ba", "4i", 0, 0, 0.2783], ["Mg", "2d", 0.5, 0, 0.5], ["Mg", "4h", 0, 0.2025, 0.5], ["Zn", "8l", 0, 0.2848, 0.1267], ["Zn", "8l", 0, 0.3024, 0.318]]}}, "notes_on_the_results": {"notes": ["Started from a learned potential's guess instead, DFT relaxes the crystal into another form, with space group Immm and 24.64 Å³ per atom, which is 5 meV per atom lower.", "Neighbours in that form: Ba1 has 12 Zn (4 at 3.66 and 8 at 4.02 Å), 4 Ba (2 at 3.83 and 2 at 4.44 Å) and 4 Mg at 4.03 Å. Ba2 has 12 Zn at 3.42 to 3.83 Å, 4 Mg (2 at 3.77 and 2 at 3.81 Å) and 1 Ba at 3.83 Å. Mg1 has 4 Zn at 2.99 Å, 4 Mg at 3.19 Å and 4 Ba at 3.77 Å. Mg2 has 6 Zn (2 at 2.75 and 4 at 2.83 Å), 2 Mg at 3.19 Å and 4 Ba (2 at 3.81 and 2 at 4.03 Å). Zn1 has 3 Zn (2 at 2.55 and 1 at 2.64 Å), 3 Mg (2 at 2.83 and 1 at 2.99 Å) and 3 Ba (2 at 3.54 and 1 at 3.66 Å) [1 more Zn at 3.49 Å]. Zn2 has 5 Zn (2 at 2.55, 1 at 2.64 and 2 at 3.14 Å), 1 Mg at 2.75 Å and 5 Ba (2 at 3.42, 1 at 3.46 and 2 at 4.02 Å).", "The other values and the later notes are of the crystal, and not of that form.", "The relaxed crystal is itself among the listed phases, one from Alexandria.", "No lower state came from starting with parallel spins."]}, "run_times": {"relaxation_and_ground_state": ["The learned potential PET-MAD, first guess at the structure, which DFT may not use (14 atoms): 14 s on 4 vCPUs (AMD EPYC).", "r²SCAN single point, 6 runs (14 atoms): from 13 s (96 k-points, light settings) to 34 s (45 k-points, spin-polarised) on 4 vCPUs (AMD EPYC), summing to 2.4 min.", "r²SCAN single point, 4 runs (14 atoms): from 11 s to 13 s (both of those: 96 k-points, spin-polarised, light settings) on 16 vCPUs (AMD EPYC), summing to 47 s.", "r²SCAN relaxation, 3 runs (14 atoms): from 6 s (48 k-points, 4 steps) to 28 s (135 k-points, spin-polarised, 7 steps) on 16 vCPUs (AMD EPYC), summing to 50 s.", "r²SCAN single point with band energies (14 atoms, 135 k-points, bands at 148 k-points): 21 s on 16 vCPUs (AMD EPYC).", "Together these used 42 vCPU-minutes."]}}